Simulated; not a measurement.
{"formula": "Na3Ca3GaP4", "space_group": "P6_3mc", "property": "piezoelectric response", "method": {"name": "r²SCAN, from the Berry phases and stresses of strained cells, the Born charges and the vibrations at Γ, at 0 K", "program": "dft", "known_error": "In our tests of r²SCAN on three crystals like wurtzite, d₃₃ was 2 to 20% from the measured one, and a soft crystal's coefficients, or those whose electrons' and atoms' parts largely cancel, can be much further off."}, "notes": ["The coefficients are the independent ones of one domain, in Voigt's notation, with x along a and y in the plane of a and b. e is for a held strain, and d for a free crystal. Both change sign in the inverted crystal.", "The remaining notes are on the crystal's structure and ground state.", "The gap in r²SCAN is typically 20 to 30% too narrow, by our tests."], "structure": {"cell": {"a": 9.15, "c": 7.017}, "sites": [["Na", "6c", 0.1364, 0.8636, 0], ["Ca", "6c", 0.4757, 0.5243, 0.3272], ["Ga", "2b", "1/3", "2/3", 0.7064], ["P", "2b", "1/3", "2/3", 0.0551], ["P", "6c", 0.1913, 0.8087, 0.5998]], "relaxed_in": "r²SCAN", "starting_structure": "a measured one from the Crystallography Open Database"}, "values": {"largest_longitudinal_e_C_per_m2": 0.62, "largest_longitudinal_d_pC_per_N": 8.9, "largest_shear_d_pC_per_N": 10.7, "size_of_hydrostatic_d_pC_per_N": 0.2, "largest_longitudinal_g_mV_m_per_N": 59.9, "largest_thickness_coupling_k2_percent": 2.9, "largest_shear_thickness_coupling_k2_percent": 2.7, "largest_clamped_film_e31f_C_per_m2": 0.45, "largest_harvesting_figure_GPa": 1.4, "e_C_per_m2": {"e15": 0.05, "e31": 0.3, "e33": -0.62}, "d_pC_per_N": {"d15": 2.3, "d31": 4.3, "d33": -8.9}, "elastic_constants_GPa": {"C11": 81.8, "C12": 31.8, "C13": 21.8, "C33": 90.7, "C44": 24.0}}, "ground_state": {"method": "r²SCAN", "program": "dft", "energy_above_hull_meV_per_atom": 0, "magnetic_order": "none"}, "notes_on_the_results": {"notes": ["The longitudinal e is largest in size along c, at −0.62 C/m². Of that, −0.27 comes from the electrons with the atoms held, and −0.35 from the atoms' shifts, to which the vibration at 205 cm⁻¹ (66% P and 19% Ca, by kinetic energy) gives −0.33.", "A plate's most nearly longitudinal thickness vibration has a coupling k² of up to 2.9%, with the plate's normal along c. Along it, the static permittivity with the cell held is 15.9, and the stiffness against stretching is 91 GPa. A shear thickness vibration's k² is up to 2.7%, with the normal along any direction 37° from c. Its motion is along (x, y, z) = (0.85, 0.00, −0.52) if the normal lies between x and z, with an e of 0.34 C/m² in size and a stiffness at zero field of 31.2 GPa. The static permittivity along that normal is 15.1.", "In a film that its substrate holds in the plane, the transverse coefficient e₃₁,f, which is the charge on its faces for a stretch in the plane, is up to 0.45 C/m² in size, with the film's normal along c. With that normal, e₃₁,f is +0.45 C/m² for any stretch in the plane. Of the +0.45, +0.17 comes from the electrons with the atoms held, and +0.28 from the atoms' shifts, to which the vibration at 205 cm⁻¹ (66% P and 19% Ca, by kinetic energy) gives +0.39. The harvesting figure e₃₁,f²/ε is up to 1.4 GPa, with the normal along c, where the film's relative permittivity is 16.4.", "In size, the largest longitudinal d is 8.9 pC/N, along c. The largest voltage coefficient g of a plate with electrodes on its faces, which is d over the free crystal's permittivity, both along its normal, is 59.9 mV m/N, along c. The largest shear coefficient of any cut is 10.7 pC/N in size, with the field along any direction 34° from c, and the shear in a plane that contains the field. The hydrostatic coefficient, which is the polarisation that an equal pressure on all sides gives, is 0.2 pC/N in size. For a field along the polar axis, in whichever sense gives the larger result, the least of the three principal strain coefficients is −4.3 pC/N."]}, "run_times": {"this_property": ["r²SCAN DFPT Γ-point phonons, permittivity and Born charges with their ground state (22 atoms, 80 k-points, further k-points of its own for the field's response): 2.2 min on 16 vCPUs (AMD EPYC).", "r²SCAN single point with Berry-phase polarisation, 3 runs (22 atoms, 80 k-points): 30 to 35 s each on 4 vCPUs (Intel Xeon), summing to 98 s.", "r²SCAN single point with Berry-phase polarisation, 2 runs (22 atoms, 80 k-points): 15 to 23 s each on 16 vCPUs (AMD EPYC).", "Together these used 52 vCPU-minutes."]}}